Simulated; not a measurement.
{"fragment": "I", "formula": "I", "covered_by": "I*, 5 in the cell, or 5.0 a nm²", "face": "Rh(111)", "about": "Part of a network of reactions for the thermal atomic layer deposition of Rh on itself. The slab was cut from the crystal at rev-vdW-DF2's lattice (a = 3.811 Å), and is 6.6 Å thick, with its lowest 50% of atoms held. In rev-vdW-DF2's tests of this slab with Cl, CO and an adatom, a finer k-mesh than the energies' moved an energy of adsorption by up to 0.01 eV (0.6%), a wider cell (where the site was the same) by 0.04 eV (2.1%), and more held layers by 0.06 eV (3.0%), where the percentages are of those energies' mean size. The clean slab has no moment in rev-vdW-DF2, but r²SCAN+rVV10 has a magnetic state that is 3 meV an atom lower, which isn't used.", "method": "Plane-wave PAW DFT in our DFT code. rev-vdW-DF2 made the structures and vibrations, from starts that learned potentials proposed, and r²SCAN+rVV10, optB88-vdW and RPBE are single points on those structures. optB88-vdW is close kin to rev-vdW-DF2, so their agreement shows little. RPBE has no dispersion, so it binds large fragments too weakly, to the slab and to each other. A star marks what is adsorbed. Energies are electronic, with no zero-point energy unless they say so. PET-MAD ran with D3 dispersion. The slab is Rh64, with its lowest 32 atoms held, in a cell of 1.01 nm² by 22.5 Å, with a dipole correction. Its k-mesh is 2×2 shifted for structures and 3×3 shifted for energies, which are extrapolated from a Gaussian smearing of 0.2 eV. Each energy had a search for lower electronic states. rev-vdW-DF2's also tested for a magnet, and the other methods have spin only where it found one. In a bond or a structure the slab's atoms are marked (s) and the layer's (l), and z is from the slab's highest atom under the layer alone. Atoms count as bonded within 1.22 times the sum of their covalent radii plus 0.1 Å, and hollows of different stacking aren't told apart. Wavenumbers are with the slab held still, so by the reduced mass the stretch of a bond to one of its atoms is too low, by up to about half where that atom is much the lighter. The layer is held still too, so the stretch of a heavy atom's bond to one of its light atoms can be several times too low. The layer's copies are spectators, and whatever the equation names is added to them. Every structure has that same count, which stay whole on the slab but are arranged anew, and its energy is taken against the layer alone, as its own search arranged it, which needn't be the lowest way. What is added can squeeze the spectators into the rest of a small cell, which can cost more than on a wide face at this coverage. Only a metal atom that is added, bare or in a complex, may bond to spectators, and not if one of its ligands is their like. Any other bond to one counts as another species, and so as another step. Whether such a layer would form, or last at a process's temperature, isn't tested here.", "the_layer_alone_in_rev-vdW-DF2": {"copies_by_their_bonds": {"I to 3 Rh": 4, "I to 2 Rh": 1}}, "known_errors": ["Against 9 binding energies of H, O and small molecules on Ru, Rh and Ir, derived from measurements, the mean absolute error was 0.33 eV (29% of the mean size) in rev-vdW-DF2, 0.49 (43%) in r²SCAN+rVV10, 0.33 (29%) in optB88-vdW and 0.29 (25%) in RPBE. In rev-vdW-DF2, all of them were too strong. RPBE's error is mostly that of NH₃ and two alkanes, which it binds too weakly or not at all. In rev-vdW-DF2, 7 differences between them of over 0.2 eV (0.61 on average) were 25% off, and 100% had the right sign. So rev-vdW-DF2 missed our pass mark (0.2 eV and 25%, with differences under 50% off and 85% right in sign). Trends between faces are barely tested. No measured case had a halogen, a precursor or a large ligand, or was on Mo or a compound.", "That check is of clean faces. Among spectators only two values were checked, water's binding among O on Ru and CO's barrier to burning among O on Rh (with 0.44 of a layer, against the measured 0.5), and the mean absolute error was 0.18 eV (20% of the mean size) in rev-vdW-DF2, 0.33 (37%) in r²SCAN+rVV10, 0.18 (21%) in optB88-vdW and 0.27 (30%) in RPBE. These are too few for a pass.", "A lower arrangement may exist. A fragment that is no step's reactant has seldom had such a start.", "Of 161 random states and tops on covered faces, a search twice as long from another seed found one lower by over 0.1 eV for 29 (18%), by 1.12 eV at most, and only a higher one for 25. It found one for 1 of the 2 that had none.", "In 14 random cases with no spin in the narrower cells, VASP's r²SCAN+rVV10 gave the saddles' heights over their two ends within 0.008 eV of this program's on average (1.0% of their mean size), and 0.04 eV at worst."], "search": "The learned potential PET-MAD relaxed 72 starts, and then 32 changes to the lowest. Some were set aside, as it bonded to a spectator (5 starts). Another learned potential relaxed the lowest again. DFT relaxed 6 of the proposed structures.", "reaction": "I(g) → I*", "its_energy_eV": {"covered": {"rev-vdW-DF2": -2.32, "r²SCAN+rVV10": -2.41, "optB88-vdW": -2.3, "RPBE": -1.43, "range": "0.98 eV, 46% of their mean size (0.11 eV without RPBE)", "signs": "agree"}, "clean": {"rev-vdW-DF2": -3.4, "r²SCAN+rVV10": -3.62, "optB88-vdW": -3.31, "RPBE": -2.64}}, "rise_from_the_clean_face_eV": {"rev-vdW-DF2": 1.08, "r²SCAN+rVV10": 1.21, "optB88-vdW": 1.01, "RPBE": 1.21, "range": "0.20 eV, 18% of their mean size (0.20 eV without RPBE)", "signs": "agree"}, "in_rev-vdW-DF2": {"bonded": "I to 3 Rh", "bonded_on_the_clean_face": "I to 3 Rh", "bonds_to_the_slab_Å": {"I1–Rh(s)": [2.66, 2.68, 2.7]}, "bader_charge_e": -0.02, "work_function_eV": {"the_layer_alone": 4.5, "with_it": 4.68}, "wavenumbers_cm-1": "64 75 126", "to_the_nearest_spectators_Å": ["I1–I(l) 3.94", "I1–I(l) 3.95", "I1–I(l) 4.15"], "structure_Å": "I1 0.00 0.00 2.16; Rh(s) -1.35 -0.84 -0.02; Rh(s) 1.34 -0.85 0.00; Rh(s) -0.02 1.51 -0.02; I(l) 3.88 -0.49 2.68; I(l) -3.37 -2.05 2.27; I(l) 2.64 3.19 2.15"}, "run_times": ["a search for a fragment's layers with the learned potential PET-MAD (74 atoms): 710 s on 16 vCPUs (AMD EPYC).", "anneals by molecular dynamics, and relaxations with a learned potential, and not DFT, 2 runs (69 to 70 atoms): 115 to 116 s each on one shared H100.", "relaxations with a learned potential, and not DFT, 3 runs (69 to 70 atoms): 1 s each on one shared H100.", "rev-vdW-DF2 relaxation of a slab in our DFT code, 14 runs (69 to 70 atoms): 32 to 309 s each on 16 vCPUs (AMD EPYC, Intel Xeon).", "rev-vdW-DF2 single point on a slab in our DFT code, with a search for lower electronic states, 5 runs (69 to 70 atoms): 27 to 381 s each on 16 vCPUs (AMD EPYC, Intel Xeon).", "a search for a fragment's poses with the learned potential PET-MAD (65 atoms): 43 s on 16 vCPUs (AMD EPYC).", "a search for a fragment's poses among spectators with the learned potential PET-MAD (70 atoms): 160 s on 16 vCPUs (AMD EPYC).", "r²SCAN+rVV10 single point on a slab in our DFT code, with a search for lower electronic states, 2 runs (69 to 70 atoms): 126 to 361 s each on 16 vCPUs (AMD EPYC, Intel Xeon).", "optB88-vdW single point on a slab in our DFT code, with a search for lower electronic states, 2 runs (69 to 70 atoms): 33 to 55 s each on 16 vCPUs (AMD EPYC).", "RPBE single point on a slab in our DFT code, with a search for lower electronic states, 2 runs (69 to 70 atoms): 26 to 136 s each on 16 vCPUs (AMD EPYC, Intel Xeon).", "rev-vdW-DF2 force constants of an adsorbate by finite differences in our DFT code (70 atoms): 233 s on 16 vCPUs (Intel Xeon)."]}